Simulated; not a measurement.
{"formula": "CuGaOS", "space_group": "P2_1/c", "property": "point defect", "of": {"defect": "S vacancy"}, "method": {"name": "r²SCAN supercell at one k-point, searched from several starting structures in PBEsol, corrected for its size, and set against HSE06's band edges", "program": "VASP 6.6.1, with our DFT code for the band edges and the permittivity, and pydefect 0.10.1 for the correction", "known_error": "Seven anion vacancies' levels were 0.6 eV from measured ones on average; formation energies were 0.5 eV off for Schottky and Frenkel pairs, nearly all in halides, and a like calculation of neutral oxygen vacancies was 0.8 eV off."}, "notes": ["Charges from +2 to 0 were calculated, in a supercell of 64 atoms whose images lie 10.5 Å apart. There, at one mean-value k-point, away from Γ, VASP relaxed five defect structures with PBEsol, and then, with r²SCAN, the best at each charge that the defect held. A relaxation stops, often at its first step in the second functional, once it is predicted to gain under 4 meV more in the first or 8 meV in the second, and that gain is counted. One that runs out of steps may have up to 50 meV left. The size correction (after Kumagai and Oba) uses a static permittivity of 8.4 to 11.0 by axis, from our DFT code's perturbation theory with r²SCAN. That functional gives this crystal a direct gap of only 0.44 eV, so the permittivity is a rough one, from a coarse k-mesh that avoids the points of high symmetry.", "The remaining notes are on the crystal's structure and ground state.", "r²SCAN puts Cu's and Ag's filled d levels too high, so such a compound's gap is typically 0.6 to 1.1 eV too narrow, and can close."], "caution": "Some of these results are doubtful; see the notes after them.", "structure": {"cell": {"a": 8.685, "b": 5.255, "c": 5.884, "beta": 86.36}, "sites": [["Cu", "4e", 0.0231, 0.2452, 0.4938], ["Ga", "4e", 0.3911, 0.0846, 0.6725], ["O", "4e", 0.468, 0.1907, 0.3785], ["S", "4e", 0.1461, 0.5139, 0.2384]], "relaxed_in": "r²SCAN", "starting_structure": "a calculated one from the Open Quantum Materials Database"}, "values": {"host_band_gap_eV": 1.34, "stable_charges": [0], "further_charges_may_be_stable": true, "transition_levels": [], "formation_energy_with_fermi_level_at_valence_band_top_eV": {"0": 1.53}, "formation_energy_with_fermi_level_in_mid_gap_eV": 1.53, "growth_for_these_energies": {"favours_the_defect": "most", "chemical_potentials_from_elements_at_0_K_eV": {"S": -0.67}, "in_equilibrium_with": ["the phases into which the crystal would decompose, in its place", "elemental Cu", "solid Cu₃S₂ (structure by analogy)"]}}, "ground_state": {"method": "r²SCAN", "program": "our DFT code", "energy_above_hull_meV_per_atom": 90, "magnetic_order": "none"}, "notes_on_the_results": {"notes": ["Aligned by the mean electrostatic potential, HSE06's valence-band top lies 0.66 eV below r²SCAN's, and its conduction-band bottom 0.23 eV above r²SCAN's, whose gap is 0.45 eV with the supercell's settings. Unless it is said below, a deep level stays put while those edges move, so its depth changes by that edge's shift.", "The defect is neutral at every Fermi level, with no level in the gap.", "At a charge of 0, its nearest Ga (at first 2.20 Å away) moves about 0.3 Å inwards, and its 4 nearest Cu (at first 2.28 to 2.44 Å away) move by up to 0.1 Å outwards and 0.8 Å inwards.", "These energies put the crystal 90 meV per atom above its competing phases of other formulas, so it is taken as level with them, which narrows the chemical potentials' range or fixes them.", "No run was made at a negative charge, since the search stops where PBEsol shows no level of the defect's own for more electrons, so such a state isn't ruled out.", "O₂ is taken as no richer than at 1000 K and 1 bar, and all else is at 0 K. No growth is in equilibrium with so unstable a crystal. Its own atoms' chemical potentials are on average 0.09 eV higher than those that are used, and one element's may be many times that, which would shift the formation energies, but not the levels."]}, "run_times": {"this_property": ["Our DFT code, r²SCAN single point (16 atoms, 36 k-points): 6 s on 4 vCPUs (AMD EPYC 9R45).", "Our DFT code, HSE06 single point (16 atoms, 75 k-points): 1.7 min on 16 vCPUs (Intel Xeon).", "Our DFT code, r²SCAN single point with band energies (16 atoms, 80 k-points, bands at 4 k-points): 20 s on 4 vCPUs (Intel Xeon).", "Our DFT code, r²SCAN DFPT permittivity and Born charges with their ground state (16 atoms, 32 k-points): 90 s on 16 vCPUs (AMD EPYC).", "Our DFT code, r²SCAN DFPT Γ-point phonons with their ground state (16 atoms, 32 k-points): 19 min on 16 vCPUs (Intel Xeon).", "pydefect, finite-size charge corrections, 3 runs: 2 to 4 s each on 4 vCPUs (Intel Xeon), summing to 8 s.", "Its runs, timed or not, include those on the perfect crystal, and any on an element, but not those behind its hull of competing phases."]}}